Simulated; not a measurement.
{"formula": "K2NaMoF6", "space_group": "Fm-3m", "property": "surface energy and band edges", "of": {"face": "(1 0 0)", "termination": "half a plane of K2F2, with NaMoF4 at 2.09 Å beneath it as cut"}, "method": {"name": "r²SCAN+U (U = 2.7 eV on Mo) on a slab, with HSE06 for the band edges that are marked so", "program": "dft", "known_error": "Magnets with a gap are untested, and on ten faces of other crystals ionisation energies were on average 0.8 eV too low in r²SCAN and 0.4 eV off in HSE06, and up to 1.7 and 1.1 too low. No slab in those tests had a U."}, "notes": ["The slab was started in the crystal's magnetic order, and no other was tried at the face.", "The moments are sizes, for each element's outermost atoms, however deep those lie. Each is within a sphere whose radius is about 0.4 of its atom's shortest bond, so a change in that bond at the face changes the value by that alone.", "The cut leaves half of one plane on each side, and a face that ends in a whole plane can have very different values.", "The cut breaks 33.2 K–F (3.01 Å) and 5.5 Na–F (2.20 Å) bonds per nm², for the two new faces together.", "With a U, the d or f electrons at a face may have several states, and no other was sought.", "The slab is bare and stoichiometric. A learned potential (PET-OMat) chose its cut and starting positions, from which r²SCAN+U relaxed it, with its middle held. A reconstruction may have been missed.", "The remaining notes are on the crystal's structure and ground state.", "A real form can lie above another if it is made at high pressure or temperature. DFT can also misrank two forms, as r²SCAN puts rutile above anatase, and hcp Co above bcc.", "The gap in r²SCAN+U may be too narrow, but a U on Mo or W can also open a gap in a crystal that is really a metal.", "r²SCAN+U can choose the wrong magnetic order, or give one to a crystal that really has none."], "caution": "Some of these results are doubtful; see the notes after them.", "values": {"surface_energy_J_per_m2": null, "ionisation_energy_eV": 4.32, "electron_affinity_eV": 0.02, "ionisation_energy_hse06_eV": 4.05, "electron_affinity_hse06_eV": -0.25, "tensile_surface_stress_averaged_over_directions_N_per_m": 0.1, "outer_atoms_move_out_from_slab_middle_A": {"F": 0.05, "K": -0.34}, "moment_within_spheres_of_topmost_atoms_μB": {"Mo": 1.72}, "their_moment_within_spheres_in_the_crystal_μB": {"Mo": 1.72}}, "structure": {"cell": {"a": 8.498}, "sites": [["K", "8c", 0.25, 0.25, 0.25], ["Na", "4a", 0, 0, 0], ["Mo", "4b", 0.5, 0.5, 0.5], ["F", "24e", 0.2585, 0, 0]], "relaxed_in": "r²SCAN+U (U = 2.7 eV on Mo)", "starting_structure": "a measured one from the Crystallography Open Database", "slab": {"atoms": 100, "thickness_A": 21.2, "surface_cell": {"a": 8.5, "b": 8.5, "gamma": 90.0}}}, "ground_state": {"method": "r²SCAN+U", "program": "dft", "energy_above_hull_meV_per_atom": 8, "magnetic_order": "ferromagnetic", "kind_of_order_is_decided_in_this_method": false}, "notes_on_the_results": {"notes": ["Relaxed in a learned potential, the crystal would itself distort in this face's cell. That may have lowered the surface energy by up to 0.08 J/m², so it isn't given as a value. The slab's free planes may have distorted too, so its other values are less sure.", "The slab's lowest empty level lies 0.5 eV below the crystal's conduction band. It isn't counted as a state of the face, since it is bound by under 0.7 eV, if at all, and so probably spreads into the vacuum.", "The remaining notes are on the crystal's structure and ground state.", "The crystal lies 8 meV per atom above another structure of this formula, one from Alexandria in space group P2_1/c.", "The magnetic order is undecided, since the lowest states are too close to rank with confidence.", "The gap depends on the order: in r²SCAN+U and on the same k-points, another state, with opposed spins and no net moment, has a gap that is 0.11 eV wider."]}, "run_times": {"this_property": ["The learned potential PET-OMat, first guess at the structure, which DFT may not use (10 atoms): 7 s on 4 vCPUs (Intel Xeon).", "The learned potential PET-OMat, screening and relaxations of candidate slabs, 4 runs (at most 96 atoms): from 71 s (1 face) to 3.0 min (8 faces) on 16 vCPUs, summing to 7.2 min.", "r²SCAN+U relaxation in a fixed cell, 8 runs (spin-polarised, cell with vacuum): from 30 s (60 atoms, 4 k-points, 5 steps) to 2.5 min (90 atoms, 4 k-points, 10 steps) on 16 vCPUs, summing to 9.9 min.", "r²SCAN+U single point, 13 runs (spin-polarised): from 28 s (40 atoms, 12 k-points, cell with vacuum) to 37 min (90 atoms, 45 k-points, cell with vacuum) on 16 vCPUs (AMD EPYC), summing to 57 min.", "r²SCAN+U single point, 7 runs (spin-polarised): from 11 s (10 atoms, 96 k-points) to 1.8 min (60 atoms, 9 k-points, cell with vacuum) on 4 vCPUs, summing to 4.7 min.", "r²SCAN+U single point with band energies, 4 runs (spin-polarised, cell with vacuum): from 78 s (60 atoms, 12 k-points, bands at 16 k-points) to 4.4 min (90 atoms, 9 k-points, bands at 15 k-points) on 16 vCPUs (AMD EPYC), summing to 11 min.", "r²SCAN+U single point with band energies, 2 runs (10 atoms, bands at 1 k-point, spin-polarised): 6 s (3×3×3 k-mesh) and 8 s (4×4×4 k-mesh) on 4 vCPUs (AMD EPYC).", "HSE06 single point with band energies (10 atoms, 3×3×3 k-mesh, bands at 2 k-points, spin-polarised): 9 s on 16 vCPUs (AMD EPYC).", "PBEsol+U single point (10 atoms, 16 k-points, spin-polarised): 4 s on 4 vCPUs (Intel Xeon 6975P-C).", "HSE06 single point (10 atoms, 3×3×3 k-mesh, spin-polarised): 9 s on 16 vCPUs (AMD EPYC).", "HSE06 single point, 3 runs (4 k-points, spin-polarised, cell with vacuum): from 88 s (40 atoms) to 3.2 min (60 atoms) on 16 vCPUs (AMD EPYC), summing to 7.2 min.", "Together these used 25 vCPU-hours.", "These runs were for 5 cuts of its faces together."]}}